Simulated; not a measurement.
{"film": "amorphous InGaZnO₄ (cooled at 270 K/ps)", "defect": "an oxygen vacancy", "series": "Oxygen vacancies in amorphous InGaZnO₄ (cooled at 270 K/ps), from site to site", "method": "Plane-wave PAW DFT in our DFT code, at the one k-point (¼, ¼, ¼) and at the film's own fixed lattice. r²SCAN found the structures, with the middle of a smooth cutoff at 330 eV in the searches and then at 540 eV. HSE06, DD-PBE0 and HISS are single points at those structures, at 510 eV. DD-PBE0 has 1/ε∞ = 0.279 of exact exchange, by the film's calculated ε∞, and HISS is a double range-separated hybrid. An even number of electrons was relaxed without spin, and then tested for a lower magnetic state in r²SCAN, but in the hybrids only at saddles with a narrow gap. \"HSE06, relaxed\" is no single point, but has each structure converged again in HSE06. At each charge DFT relaxed starting structures about the site, and for a full shell that stayed there a learned potential proposed more. The lowest form at the site was taken, which needn't be the lowest in the cell. Where hops were searched, it then settled, step by step, into any lower minimum that it reaches with its electrons kept, either over less than 0.2 eV or, if that minimum is no hop away, by a way no higher than its lowest hop. Values are for the settled form unless they say otherwise. A vacancy lies at that O site of the perfect film which is left over when all O are matched to those by the least movement, so it can move while trapped electrons stay on some of the same metals. An ionised one often settles at another site, and its main level then includes that move. Annealing, which wasn't done, would let an ionised one find lower sites and the glass close up further about it, and so raise its levels. A formation energy has the Fermi level at the conduction edge, counts O from ½O₂ and H from ½H₂ at rest, and has Kumagai and Oba's correction for a charge's images. A level (q/q′) is the Fermi level at which those charges tie. Levels are counted from the same method's conduction edge in the perfect cell, with its atoms at rest, so a negative one is in the gap and a positive one in the band. That edge is at Γ, from a 2×2×2 mesh. Electrons that spread over more than a quarter of the atoms are the band's, and give no value. Atoms' shares and charges, lengths and harmonic wavenumbers are r²SCAN's. A free energy adds the ideal gas and three modes for each atom that comes or goes, and no other change in the film's vibrations or edges. To see whether the glass itself had relaxed, each full shell's form was undone, with any missing O put back in the best of up to 25 holes. A form one hop away wasn't, and may include such a gain. It's the end of one of the lowest few hops, and others may end lower. In, Ga and Zn count as bonded to O within 2.65, 2.35 and 2.5 Å, and to H within 2.45, 2.2 and 2.25. A bond to O is broken or made if it passes that by 0.15 Å on both sides. Coordinates are in Å from the O, the vacant site, the H or the middle of two H.", "film's_making": "The film is modelled by 8 cubic, periodic and stoichiometric cells of 168 atoms, with no surface and no hydrogen of their own. A learned potential cooled each from a melt, at 270 K/ps from 1,900 to 700 K, at no pressure. r²SCAN relaxed the cells to zero pressure, though a cube keeps a shear stress of about 1 GPa, and aged them: it put a vacancy (neutral, and +2) or a proton at each O, or a hydride beside each metal atom, relaxed, undid that and relaxed again, and kept any form that was over 0.04 eV lower with no O–O or metal–metal bond. A wider search can still find lower ones. A sputtered or ALD film isn't made so, and its structure may differ.", "known_errors": "At 34 sites r²SCAN's search was repeated with twice the effort and another seed. Of their 60 forms, 49 kept their energy within 0.05 eV. Seven came out lower, by up to 0.4 eV (about 30% of r²SCAN's gap), and four higher, by up to 0.75. Forms in five compositions were relaxed again in cells eight times as large, in r²SCAN at the lower cutoff and with no new search. Some bare vacancies then gave their electrons to the band, and fell by 0.4 to 1.5 eV (30% of r²SCAN's gap or more), so the small cell can hold forms that a film wouldn't. They were all three neutral ones whose filled level lay within 0.3 eV of the conduction edge, three of 13 from there to 0.7, and seven of nine at +1 within 0.6, but none of 13 deeper forms. With electrons kept at the defect, 39 levels moved by 0.05 eV (root mean square; 4% of that gap), and 81 formation energies by 0.06, but 20 others, in which more than five atoms move over 0.5 Å, by 0.18 (15%). At the same structures, 16 r²SCAN levels differed in VASP by 0.04 eV, and 40 formation energies by 0.07 (root mean squares; 3 and 5% of the gap). From each method's conduction edge, 29 levels lay on average 0.57 eV higher in r²SCAN than in the RPA with G₀W₀'s edge, and 0.40 higher in HSE06 (19 and 14% of G₀W₀'s gap). DD-PBE0's and HISS's differed from the RPA's by 2 and 5% of it (root mean squares), though their gaps are 17% wider. Where the ionised vacancy barely stays at its site, how far it settles depends on the search. ", "lab_check": "We found no measured thermodynamic level or formation energy of this defect in an amorphous film, so those and their trends with composition are unchecked. In crystalline ZnO, each method makes the vacancy deep, with no stable +1 charge, as is observed. Its filled level's depth there was 32% (1.0 eV) less than its absorption peak's energy in HSE06, which misses our bar of 0.8 eV, and 9 to 11% less in DD-PBE0 and HISS. With no bar set, 53 neutral vacancies' filled levels in amorphous InGaZnO₄ were compared with the mean optical depths of states in two sorts of transistor, which were put down to vacancies only by comparison with DFT. On average HSE06's were 17 and 31% too shallow, DD-PBE0's 36 and 13% too deep, and HISS's within 15%. HSE06's gap of amorphous InGaZnO₄ is 21% under measured ones, and DD-PBE0's and HISS's are 8 to 9% over.", "cell": {"atoms": "In24 Ga24 Zn24 O96", "side_Å": 12.87, "film's_density_g/cm³": 5.75}, "site": "cell 4, site 136 (InZn2), an O that was chosen at random, apart from its cell's others, but its defect then led to a lower form of the cell, in which it needn't be a typical one", "that_O_in_the_perfect_film": {"its_metals_(and_how_many_O_each_has)": "Zn at 1.86 Å (4 O), Zn at 1.91 Å (4 O), In at 2.05 Å (5 O)", "Bader_charge_e": -1.28, "electron's_potential_energy_over_the_mean_at_O_eV": 0.44, "atoms_within_3.5_Å_xyz": "O 0.00 0.00 0.00; Zn 0.33 0.49 1.76; Zn -0.98 -1.61 -0.29; In -0.22 1.19 -1.66; O 0.28 -2.40 -1.58; O 1.96 1.36 -1.69; O -0.52 -0.69 2.97; O -2.33 0.82 -1.90; O 1.97 1.54 1.87; In 3.08 0.73 0.02; O -2.87 -1.49 -0.07; O 2.87 -1.50 -0.36"}, "cell's_gap_eV": {"r²SCAN": 1.32, "HSE06": 2.42, "DD-PBE0": 3.4, "HISS": 3.31, "HSE06, relaxed": 2.49}, "calculated_static_permittivity_in_the_correction": 12.3, "charges": [{"charge": "+2", "starting_structures": "27, of which 1 went to another place or bonding", "film's_change": {"furthest_move": "O by 1.23 Å", "move_over_0.5_Å": "2 O and 1 Zn", "bonds_broken": "3 In–O, 1 Ga–O and 1 Zn–O", "bonds_made": "2 Zn–O"}, "atoms_within_3.5_Å_xyz": "Zn -1.04 -1.53 -0.04; O -0.70 -0.80 1.78; Zn 0.70 0.32 2.14; In -0.13 1.44 -1.92; O 0.20 -2.16 -1.35; O 1.92 1.35 -1.56; O -2.09 0.84 -1.86; O 1.94 1.65 1.68; O 2.84 -1.31 -0.25; O -2.96 -1.46 -0.07; Zn 1.00 -1.26 -2.89; In 3.22 0.80 0.10", "formation_energy_eV": {"r²SCAN": 3.58, "HSE06": 3.68, "DD-PBE0": 4.53, "HISS": 4.64, "HSE06, relaxed": 3.78}, "of_which_the_images'_correction_in_r²SCAN_eV": 0.37, "a_lower_form_one_hop_away": {"hop": "the vacancy moves", "barrier_in_r²SCAN_eV": 0.64, "formation_energy_eV": {"r²SCAN": 3.0, "HSE06": 3.08, "DD-PBE0": 3.94, "HISS": 4.03, "HSE06, relaxed": 3.18}}}, {"charge": "+1", "starting_structures": "4, of which 1 gave electrons to the conduction band", "trapped_electrons": {"of_the_highest_filled_level": "In with 4 O has 27% (and gains 0.46 e), Zn with 4 O has 10% (and gains 0.10 e)", "closest_of_those_metals": "In–Zn at 3.06 Å, against 3.21 in the perfect film"}, "film's_change": {"furthest_move": "O by 1.17 Å", "move_over_0.5_Å": "2 O and 1 Zn", "bonds_broken": "2 In–O, 1 Ga–O and 1 Zn–O", "bonds_made": "2 Zn–O"}, "trapped_electrons'_Kohn–Sham_level_eV": {"r²SCAN": -0.38, "HSE06": -0.89, "DD-PBE0": -1.75, "HISS": -1.39, "HSE06, relaxed": -0.94}, "formation_energy_eV": {"r²SCAN": 3.74, "HSE06": 3.73, "DD-PBE0": 4.2, "HISS": 4.46, "HSE06, relaxed": 3.79}, "of_which_the_images'_correction_in_r²SCAN_eV": 0.08}, {"charge": "0", "starting_structures": "31", "trapped_electrons": {"of_the_highest_filled_level": "Zn with 3 O has 15% (and gains 0.48 e), In with 4 O has 12% (and gains 0.48 e), Zn with 3 O has 10% (and gains 0.28 e)", "closest_of_those_metals": "Zn–Zn at 2.68 Å, against 3.22 in the perfect film"}, "film's_change": {"furthest_move": "Zn by 0.47 Å"}, "atoms_within_3.5_Å_xyz": "Zn 0.17 0.40 1.33; In -0.22 1.02 -1.40; Zn -0.94 -1.47 -0.24; O 0.28 -2.30 -1.51; O 1.96 1.29 -1.63; O 1.78 1.47 1.69; O -0.49 -0.63 2.78; O -2.39 0.75 -1.87; O -2.84 -1.44 -0.05; O 2.84 -1.48 -0.31; In 3.16 0.75 0.06; O 0.17 3.13 -1.35; Zn 0.97 -1.26 -3.07; O -0.15 0.26 -3.47", "trapped_electrons'_Kohn–Sham_level_eV": {"r²SCAN": -1.13, "HSE06": -1.85, "DD-PBE0": -2.74, "HISS": -2.47}, "formation_energy_eV": {"r²SCAN": 3.24, "HSE06": 3.09, "DD-PBE0": 3.16, "HISS": 3.56}}], "level_(+2/0)_from_the_conduction_edge_eV": {"r²SCAN": -0.17, "HSE06": -0.3, "DD-PBE0": -0.69, "HISS": -0.54}, "that_level_with_the_lower_forms_one_hop_away_eV": {"r²SCAN": 0.12, "HSE06": 0.0, "DD-PBE0": -0.39, "HISS": -0.24}, "stable_charge_at_the_conduction_edge,_before_any_hop": {"r²SCAN": "0", "HSE06": "0", "DD-PBE0": "0", "HISS": "0"}, "those_methods_agree_on_it": true, "levels_with_every_charge_at_the_chosen_site_eV": {"(+2/+1)": {"r²SCAN": 0.16, "HSE06": 0.06, "DD-PBE0": -0.33, "HISS": -0.17, "HSE06, relaxed": 0.01}, "(+1/0)": {"r²SCAN": -0.5, "HSE06": -0.65, "DD-PBE0": -1.04, "HISS": -0.9}}, "correlation_energy_U_there,_the_second_electron's_level_less_the_first's_eV": {"r²SCAN": -0.66, "HSE06": -0.7, "DD-PBE0": -0.71, "HISS": -0.73}, "notes": ["Adding this defect and undoing it lowered the cell by 1.08 eV in r²SCAN, so the search began again from the lower cell, in which the chosen O may have moved, and all values are counted from that.", "At charge +1, in r²SCAN, the highest filled level lies over the conduction edge or within 0.6 eV of it, so in a larger cell the band may take its electrons.", "At charge 0, relaxing in HSE06 led to another structure, with a move of 0.6 Å, so that has no value.", "In r²SCAN and HSE06, the other charge is the stable one after that hop."], "note_on_the_runs": "A run of rough relaxations has up to four, with the time of all and the steps of the longest.", "run_times": ["rough r²SCAN relaxations of a search, in our DFT code, 114 runs (167 to 168 atoms): 45 to 958 s each on 8 vCPUs (AMD EPYC, Intel Xeon).", "relaxations with a learned potential, and not DFT, 8 runs (167 atoms): 3 to 8 s each on one shared H100.", "r²SCAN relaxation and single point, in our DFT code, 6 runs (167 to 168 atoms): 171 to 457 s each on 8 vCPUs (AMD EPYC).", "single points in HSE06, DD-PBE0, HISS, with the search for lower states, in our DFT code, 4 runs (167 to 168 atoms): 37 to 141 s each on one H200.", "HSE06 relaxation and single point, in our DFT code, 4 runs (167 to 168 atoms): 19 to 60 s each on one H200.", "rough r²SCAN relaxations of a search, in our DFT code (167 atoms): 573 s on 4 vCPUs (Intel Xeon).", "the molecule O₂ in each method, in our DFT code (2 atoms): 69 s on one H200.", "r²SCAN force constants by finite differences, in our DFT code (168 atoms): 217 s on 8 vCPUs (AMD EPYC).", "single points in r²SCAN, HSE06, DD-PBE0, HISS, with the search for lower states, in our DFT code (168 atoms): 114 s on one H200.", "single points in HSE06, with the search for lower states, in our DFT code (168 atoms): 34 s on one H200.", "r²SCAN relaxation and single point, in our DFT code (168 atoms): 19 s on one H200."]}